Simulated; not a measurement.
{"title": "First ligand exchange, on hydroxylated bixbyite In₂O₃(111), with 3.4 bridging OH per nm²: SnBr₄ binds at O–H and loses Br as HBr", "sort": "first ligand exchange", "process": "Steps of this sort occur in a precursor's half-cycle of atomic layer deposition. These molecules and this surface are one of many combinations that were calculated for comparison, and need not be a working process.", "equation": "O–H* + SnBr₄ → O–SnBr₃* + HBr", "notation": "A star marks what is bound to the surface.", "surface": "hydroxylated bixbyite In₂O₃(111), with 3.4 bridging OH per nm²", "molecules": ["SnBr₄, tin tetrabromide", "HBr, hydrogen bromide"], "series": [{"series": "on several surfaces: SnBr₄ binds at X–H and loses Br as HBr", "what_changes": "the surface", "here": "hydroxylated bixbyite In₂O₃(111), with 3.4 bridging OH per nm²"}, {"series": "on hydroxylated bixbyite In₂O₃(111), with 3.4 bridging OH per nm²: SnL₄ binds at O–H and loses L as HL", "what_changes": "the ligand L", "here": "Br"}], "method": {"slab": "The slab was cut from the bulk crystal, with 3 trilayers, of which the lowest is held. Water was split on it, at places that were sought with the learned potential PET-MAD and ranked in r²SCAN+rVV10. Its back has the same ending, which is held too. The cell has r²SCAN+rVV10's own lattice constants. For this record DFT relaxed all but the 49 held atoms of the slab's 138 (In₄₈H₁₂O₇₈), in a periodic cell of 14.32 by 14.32 Å at 120° (1.78 nm²) that is 27.5 Å high.", "dft": "Plane-wave PAW DFT in our DFT code, with a cutoff of 540 eV (around which the plane waves fade out), the Γ point alone, Gaussian smearing of 0.01 eV and a dipole correction. Each gas is one molecule in a box, at the same cutoff. Structures were converged on r²SCAN+rVV10's own forces, to 0.03 eV/Å unless a doubt says otherwise, by our optimiser, in which a learned potential only chooses the next point. Each energy is then a single point with a search for lower electronic states, magnetic ones included. The values in HSE06-D3(BJ), rev-vdW-DF2, RPBE and ωB97M-V are such single points on r²SCAN+rVV10's structures, and not those methods' own minima or saddles. RPBE has no dispersion term, so can put a state that dispersion binds, as it does a large adsorbed molecule, far too high.", "search": "Paths were searched with the potential PET-MAD (PET-MAD-S 1.6, learned from r²SCAN without spin), with D3(BJ) added. From 28 choices of reacting atoms it relaxed 204 poses with the bonds half made, tried to climb from 34 of them to saddles, and drove the bonds from 20 other starts, and found 14 paths, repeats included. The choices were of these sorts: at an OH bonded to two In, with that group's own hydrogen; at an OH bonded to three In, with that group's own hydrogen; at an OH bonded to three In, with the proton of a neighbour, an OH bonded to three In; at an OH bonded to three In, with the proton of a neighbour, an OH bonded to two In; at an OH bonded to two In, with the proton of a neighbour, an OH bonded to three In; at an O atom bonded to three In, with the proton of a neighbour, an OH bonded to two In; at an OH bonded to two In, with that group's own hydrogen, from a start that also touches an O atom bonded to four In; at an OH bonded to three In, with that group's own hydrogen, from a start that also touches an OH bonded to three In; and 2 more. A second learned potential made 153 further searches for saddles and relaxed 200 poses of the adsorbed gas. The path that is given began as the second potential's proposal. 8 of the lowest paths were then tried in DFT. The record gives one that runs downhill from the gas if there is one, and otherwise the lowest, preferring those without side reactions. Each saddle has a negative curvature in DFT, and was followed down on both sides. A lower path, or another reaction altogether, may exist. Any barrier between the gas and the path's start wasn't searched for in DFT.", "zero_point_terms": "They are harmonic, from the vibrations of 12 atoms at and around the reacting bonds, with all the others held. Each is for r²SCAN+rVV10's own states, and needn't suit a method whose value is between others.", "warnings": "The optimiser's points go through the program's interface for dynamics, which can warn of a trajectory's energy whenever the search jumps to an unrelated structure. A real change of electronic state at a given structure shows against its single point, and is then listed as a doubt."}, "known_errors": ["This sort of step missed our check against measurements. Against 4 measured apparent activation energies, of silanes with silica's OH and of water with Al–CH₃, with zero-point terms added, r²SCAN+rVV10 was off by 0.27 eV on average (31% of their mean size), and too low in 2. On the same structures the error was 0.26 eV (30%) in HSE06-D3(BJ), 0.28 eV (33%) in rev-vdW-DF2, 0.48 eV (56%) in RPBE. Of 5 differences over 0.3 eV between those cases, r²SCAN+rVV10 had the right sign in 3, and was off by 0.45 eV (55%) on average. One reference was measured in supercritical CO₂, and one is our slope through two measured rates. No barrier of a metal precursor, or on a nitride, was checked. As a rough test of energies, one molecule's ligand exchanges in r²SCAN+rVV10 released this share of a whole cycle's measured heat, which includes the film's condensation: 72% for Al₂O₃.", "In 97 random steps of this kind, searched with one potential, a second search with twice the tries found a path more than 0.1 eV lower, or one with no barrier, in 16, where barriers averaged 0.9 eV. Three slower ones hadn't ended, and neither search can find a mechanism that wasn't among its routes.", "On our structures, mostly of non-metals, VASP's single points repeated 133 of r²SCAN+rVV10's barriers to 0.008 eV on average (1% of their mean size), and 159 reaction energies to 0.012 eV (1%). A finer k-mesh moved such values by under 0.01 eV on average (under 1%), and by 0.17 eV at most.", "Energies are electronic ones, extrapolated to no smearing, with no zero-point, thermal or entropy terms and no spin–orbit coupling. They hold for this slab and coverage, and the slab's size wasn't varied for this case."], "doubts": ["Some of these results are doubtful; see the notes after them."], "reacting_bonds": {"site_and_mechanism": "at an OH bonded to two In, with that group's own hydrogen, from a start that also touches an O atom bonded to three In", "bonds_to_form": ["H137–Br141", "Sn139–O132"], "bonds_to_break": ["O132–H137"], "pairs_that_the_search_drew_together": ["Sn139–O126"], "bonds_free_to_break_or_stay": ["Sn139–Br141"]}, "outcome": "Two saddles were found on the path. The path's largest rise is from intermediate 1 to the products apart.", "values": [{"quantity": "barrier", "definition": "The energy of saddle 2 less that of intermediate 1. It's the path's largest rise from a minimum to a later saddle.", "eV": {"r²SCAN+rVV10": 1.86, "HSE06-D3(BJ)": 1.91, "rev-vdW-DF2": 1.66, "RPBE": 1.46, "ωB97M-V": 1.94}, "agreement": "The slab's 4 methods with dispersion span 0.28 eV, or 15% of r²SCAN+rVV10's value.", "zero_point_term_to_add_eV": {"r²SCAN+rVV10": -0.13}}, {"quantity": "saddle's energy from the gas", "definition": "The energy of saddle 2 less that of the reactants apart. It's negative where the saddle lies below the gas's level.", "eV": {"r²SCAN+rVV10": -0.53, "HSE06-D3(BJ)": -0.75, "rev-vdW-DF2": -0.19, "RPBE": 1.08, "ωB97M-V": -0.45}, "agreement": "The slab's 4 methods with dispersion agree on the sign, and span 0.56 eV, or 106% of r²SCAN+rVV10's value. RPBE, without dispersion, has the opposite sign to r²SCAN+rVV10.", "zero_point_term_to_add_eV": {"r²SCAN+rVV10": -0.09}}, {"quantity": "reverse barrier, out of an earlier well", "definition": "The energy of saddle 1 less that of intermediate 1. It's the largest such rise on the way back from the path's end. Intermediate 1 comes before the step's own change is complete, and from the path's end back to it the largest rise is only 0.10 eV in r²SCAN+rVV10.", "eV": {"r²SCAN+rVV10": 1.06, "HSE06-D3(BJ)": 1.04, "rev-vdW-DF2": 0.82, "RPBE": 0.42, "ωB97M-V": 1.08}, "agreement": "The slab's 4 methods with dispersion span 0.26 eV, or 25% of r²SCAN+rVV10's value.", "zero_point_term_to_add_eV": {"r²SCAN+rVV10": -0.02}}, {"quantity": "largest rise", "definition": "Each method's own largest rise from one state to a later one, between the reactants and the products, among the states that it calculated. In r²SCAN+rVV10 it's from intermediate 1 to the products apart.", "eV": {"r²SCAN+rVV10": 2.29, "HSE06-D3(BJ)": 2.37, "rev-vdW-DF2": 2.04, "RPBE": 1.52, "ωB97M-V": 2.34}, "agreement": "The slab's 4 methods with dispersion span 0.33 eV, or 14% of r²SCAN+rVV10's value.", "zero_point_term_to_add_eV": {"r²SCAN+rVV10": -0.15}}, {"quantity": "adsorption energy", "definition": "The energy of the adsorbed complex less that of the reactants apart. It's negative where the gas binds. The value includes a change of the surface's own, in which In115–O130 parted. Only places near the reacting sites were searched.", "eV": {"r²SCAN+rVV10": -1.84, "HSE06-D3(BJ)": -2.06, "rev-vdW-DF2": -1.36, "RPBE": 0.06, "ωB97M-V": -1.81}, "agreement": "The slab's 4 methods with dispersion agree on the sign, and span 0.70 eV, or 38% of r²SCAN+rVV10's value. RPBE, without dispersion, has the opposite sign to r²SCAN+rVV10.", "zero_point_term_to_add_eV": {"r²SCAN+rVV10": 0.02}}, {"quantity": "reaction energy", "definition": "The energy of the products apart less that of the reactants apart. It's negative where the step releases energy. The surface after was relaxed from this path's end, and may not be in its lowest form.", "eV": {"r²SCAN+rVV10": -0.09, "HSE06-D3(BJ)": -0.29, "rev-vdW-DF2": 0.19, "RPBE": 1.15, "ωB97M-V": -0.04}, "agreement": "The slab's 4 methods with dispersion disagree on the sign, and span 0.48 eV. RPBE, without dispersion, has the opposite sign to r²SCAN+rVV10.", "zero_point_term_to_add_eV": {"r²SCAN+rVV10": -0.11}}, {"quantity": "reaction energy to the lowest product found", "definition": "The same equation's energy, to the lowest product of a separate search over sites and conformers, which a learned potential proposed and DFT relaxed. No path to that product was calculated. This case's series take this value. Its route or site, before it relaxed: at an OH bonded to three In, with the proton of a neighbour, an OH bonded to two In. In it O128 is bonded to Sn139, In108, In105 and In115; O130 is bonded to H134, Sn139 and In115; H134 is bonded to O130; Sn139 is bonded to O128, O130, Br142, Br141 and Br143.", "eV": {"r²SCAN+rVV10": -0.43, "HSE06-D3(BJ)": -0.64, "rev-vdW-DF2": -0.22, "RPBE": 0.58, "ωB97M-V": -0.4}, "agreement": "The slab's 4 methods with dispersion agree on the sign, and span 0.42 eV, or 98% of r²SCAN+rVV10's value. RPBE, without dispersion, has the opposite sign to r²SCAN+rVV10."}, {"quantity": "reaction energy before anything leaves", "definition": "The energy of the path's end less that of the reactants apart.", "eV": {"r²SCAN+rVV10": -0.62, "HSE06-D3(BJ)": -0.82, "rev-vdW-DF2": -0.27, "RPBE": 1.04, "ωB97M-V": -0.44}, "agreement": "The slab's 4 methods with dispersion agree on the sign, and span 0.55 eV, or 89% of r²SCAN+rVV10's value. RPBE, without dispersion, has the opposite sign to r²SCAN+rVV10.", "zero_point_term_to_add_eV": {"r²SCAN+rVV10": -0.09}}, {"quantity": "desorption energy of what leaves", "definition": "The energy of the products apart less that of the path's end. It includes the surface's relaxation afterwards, and no barrier to it was searched for.", "eV": {"r²SCAN+rVV10": 0.53, "HSE06-D3(BJ)": 0.53, "rev-vdW-DF2": 0.46, "RPBE": 0.1, "ωB97M-V": 0.4}, "agreement": "The slab's 4 methods with dispersion agree on the sign, and span 0.13 eV, or 25% of r²SCAN+rVV10's value. RPBE, without dispersion, has the same sign as r²SCAN+rVV10.", "zero_point_term_to_add_eV": {"r²SCAN+rVV10": -0.02}}], "rate_constants": {"about": "log₁₀ of rates in s⁻¹ over one saddle at one site, by harmonic transition-state theory. Each takes its method's energies, and r²SCAN+rVV10's quantum vibrations of the atoms that the zero-point terms cover, with those under 50 cm⁻¹ raised to that. The spread is that of the methods with dispersion. It isn't the whole error, since tunnelling, other paths, anharmonic motion and the other atoms' entropy are left out. None is given where a barrier is too low for the theory, or from a molecule that the method binds by under 3kT. They haven't been checked against measurements, and aren't rates of growth or etching.", "tables": [{"of": "From intermediate 1 over saddle 2. The products lie above this saddle, so the whole step can be far slower.", "rates": [{"celsius": 100, "log10_per_second": {"r²SCAN+rVV10": -10.4, "HSE06-D3(BJ)": -11.0, "rev-vdW-DF2": -7.6, "RPBE": -4.9, "ωB97M-V": -11.4}, "spread_in_decades": 3.8}, {"celsius": 200, "log10_per_second": {"r²SCAN+rVV10": -5.4, "HSE06-D3(BJ)": -5.8, "rev-vdW-DF2": -3.2, "RPBE": -1.0, "ωB97M-V": -6.2}, "spread_in_decades": 3.0}, {"celsius": 300, "log10_per_second": {"r²SCAN+rVV10": -2.1, "HSE06-D3(BJ)": -2.5, "rev-vdW-DF2": -0.3, "RPBE": 1.5, "ωB97M-V": -2.7}, "spread_in_decades": 2.4}, {"celsius": 400, "log10_per_second": {"r²SCAN+rVV10": 0.2, "HSE06-D3(BJ)": -0.1, "rev-vdW-DF2": 1.8, "RPBE": 3.3, "ωB97M-V": -0.3}, "spread_in_decades": 2.1}]}, {"of": "Backwards from intermediate 1 over saddle 1.", "rates": [{"celsius": 100, "log10_per_second": {"r²SCAN+rVV10": -1.6, "HSE06-D3(BJ)": -1.4, "rev-vdW-DF2": 1.7, "RPBE": 7.0, "ωB97M-V": -1.8}, "spread_in_decades": 3.5}, {"celsius": 200, "log10_per_second": {"r²SCAN+rVV10": 1.4, "HSE06-D3(BJ)": 1.6, "rev-vdW-DF2": 3.9, "RPBE": 8.2, "ωB97M-V": 1.2}, "spread_in_decades": 2.7}, {"celsius": 300, "log10_per_second": {"r²SCAN+rVV10": 3.3, "HSE06-D3(BJ)": 3.5, "rev-vdW-DF2": 5.4, "RPBE": 8.9, "ωB97M-V": 3.2}, "spread_in_decades": 2.2}, {"celsius": 400, "log10_per_second": {"r²SCAN+rVV10": 4.7, "HSE06-D3(BJ)": 4.8, "rev-vdW-DF2": 6.5, "RPBE": 9.5, "ωB97M-V": 4.5}, "spread_in_decades": 2.0}]}]}, "states": {"about": "All of these are r²SCAN+rVV10's, unless a key names another method. An atom's number is its place in the cell, and a bonded neighbour is any atom within about 1.3 times the sum of the covalent radii, which at a saddle can be a mere contact. Energies count from the surface before the step, with any arriving gas far away. An imaginary wavenumber is from DFT's curvature along a direction that the optimiser's model gave, so its size is a lower limit. Stiff vibrations are the harmonic ones above 1300 cm⁻¹, of the atoms around the reacting bonds alone. A slab's gap and edges are those of the whole thin slab at its k-points, surface states and underside included, so they aren't the material's own. Where a molecule has no bound empty level, its LUMO is a state of its box. The dipole is the whole cell's, and is positive where its positive end is on top.", "in_order": [{"state": "the surface before the step", "is": "a minimum", "lengths_Å": {"O132–H137": 0.96}, "stiff_vibrations_per_cm": [3834], "bonded_neighbours_Å": {"O126": "In106 2.12, In113 2.13, In117 2.17", "O132": "H137 0.96, In117 2.24, In110 2.29", "H137": "O132 0.96"}, "bader_charges_e": {"O126": -1.26, "O132": -1.25, "H137": 0.55}, "gap_eV": {"r²SCAN+rVV10": 1.77, "HSE06-D3(BJ)": 2.74}, "band_edges_from_the_vacuum_eV": {"r²SCAN+rVV10": {"highest_filled": -5.77, "lowest_empty": -4.0}, "HSE06-D3(BJ)": {"highest_filled": -6.43, "lowest_empty": -3.69}}, "dipole_e_Å": 0.02}, {"state": "the arriving gas", "is": "a molecule of SnBr₄", "lengths_Å": {"Sn139–Br141": 2.45}, "bonded_neighbours_Å": {"Sn139": "Br141 2.45, Br142 2.45, Br143 2.45, Br140 2.45", "Br141": "Sn139 2.45"}, "bader_charges_e": {"Sn139": 1.76, "Br141": -0.44}, "homo_lumo_gap_eV": {"r²SCAN+rVV10": 3.82, "HSE06-D3(BJ)": 4.64}}, {"state": "the adsorbed complex", "is": "a minimum off the path, the lowest that was found with the gas whole, which may lie at another site", "energy_eV": -1.84, "lengths_Å": {"Sn139–Br141": 2.48, "Sn139–O130": 2.01, "Br143–In104": 2.85}, "stiff_vibrations_per_cm": [3834], "bonded_neighbours_Å": {"In104": "O99 2.10, O119 2.11, O101 2.20, O80 2.23, O96 2.27, Br143 2.85", "O130": "H138 0.98, Sn139 2.01, In109 2.28", "Sn139": "O130 2.01, Br141 2.48, Br140 2.53, Br142 2.56, Br143 2.69", "Br141": "Sn139 2.48", "Br143": "Sn139 2.69, In104 2.85"}, "bader_charges_e": {"In104": 1.9, "O130": -1.23, "Sn139": 1.95, "Br141": -0.47, "Br143": -0.55, "sum over the atoms from the gas": -0.09}, "gap_eV": {"r²SCAN+rVV10": 1.75, "HSE06-D3(BJ)": 2.72}, "dipole_e_Å": -0.75, "other_bonds_since_the_reactants": "In102–Br142, In104–Br143 and O130–Sn139 formed, and In115–O130 parted"}, {"state": "the path's start", "is": "a minimum", "energy_eV": -1.5, "lengths_Å": {"H137–Br141": 2.52, "Sn139–O132": 2.04, "O132–H137": 0.97, "Sn139–O126": 4.89, "Sn139–Br141": 2.74}, "other_bonds_since_the_reactants": "In103–Br141 formed, and In110–O132 parted"}, {"state": "saddle 1", "is": "a saddle", "energy_eV": -1.33, "lengths_Å": {"H137–Br141": 2.11, "Sn139–O132": 1.97, "O132–H137": 1.01, "Sn139–O126": 3.38, "Sn139–Br141": 4.4}, "angles_deg": {"O132–H137–Br141": 171, "Sn139–Br141–H137": 20, "H137–O132–Sn139": 112, "Br141–Sn139–O132": 38}, "imaginary_wavenumber_per_cm": 11, "stiff_vibrations_per_cm": [2956], "bonded_neighbours_Å": {"O126": "In106 2.12, In113 2.13, In117 2.17", "O132": "H137 1.01, Sn139 1.97, In117 2.27", "H137": "O132 1.01", "Sn139": "O132 1.97, Br143 2.44, Br140 2.45, Br142 2.48", "Br141": "In103 2.70"}, "bader_charges_e": {"O126": -1.27, "O132": -1.25, "H137": 0.6, "Sn139": 1.94, "Br141": -0.64}, "gap_eV": {"r²SCAN+rVV10": 1.7, "HSE06-D3(BJ)": 2.66}, "dipole_e_Å": -0.34, "other_bonds_since_the_reactants": "In103–Br141 formed, and In110–O132 parted"}, {"state": "intermediate 1", "is": "a minimum", "energy_eV": -2.39, "lengths_Å": {"H137–Br141": 2.45, "Sn139–O132": 2.08, "O132–H137": 0.97, "Sn139–O126": 2.03, "Sn139–Br141": 5.2}, "stiff_vibrations_per_cm": [3575], "bonded_neighbours_Å": {"O126": "Sn139 2.03, In106 2.21, In113 2.29, In117 2.40", "O132": "H137 0.97, Sn139 2.08, In117 2.16", "H137": "O132 0.97", "Sn139": "O126 2.03, O132 2.08, Br143 2.47, Br140 2.54, Br142 2.55", "Br141": "In103 2.64"}, "bader_charges_e": {"O126": -1.28, "O132": -1.28, "H137": 0.61, "Sn139": 2.05, "Br141": -0.64}, "gap_eV": {"r²SCAN+rVV10": 1.63, "HSE06-D3(BJ)": 2.46}, "dipole_e_Å": -0.93, "other_bonds_since_the_reactants": "In103–Br141 formed, and In110–O132 parted"}, {"state": "saddle 2", "is": "a saddle", "energy_eV": -0.53, "lengths_Å": {"H137–Br141": 1.44, "Sn139–O132": 1.94, "O132–H137": 2.45, "Sn139–O126": 2.17, "Sn139–Br141": 4.67}, "angles_deg": {"O132–H137–Br141": 114, "Sn139–Br141–H137": 27, "H137–O132–Sn139": 103, "Br141–Sn139–O132": 36}, "imaginary_wavenumber_per_cm": 68, "stiff_vibrations_per_cm": [2380], "bonded_neighbours_Å": {"O126": "Sn139 2.17, In106 2.18, In113 2.20, In117 2.41", "O132": "Sn139 1.94, In117 2.06", "H137": "Br141 1.44", "Sn139": "O132 1.94, O126 2.17, Br143 2.52, Br140 2.55, Br142 2.56", "Br141": "H137 1.44"}, "bader_charges_e": {"O126": -1.29, "O132": -1.22, "H137": 0.21, "Sn139": 2.05, "Br141": -0.22}, "gap_eV": {"r²SCAN+rVV10": 1.73, "HSE06-D3(BJ)": 2.55}, "dipole_e_Å": -1.29, "other_bonds_since_the_reactants": "In113–Br143 formed, and In110–O132 parted"}, {"state": "the path's end", "is": "a minimum", "energy_eV": -0.62, "lengths_Å": {"H137–Br141": 1.51, "Sn139–O132": 1.93, "O132–H137": 3.25, "Sn139–O126": 2.14, "Sn139–Br141": 4.08}, "stiff_vibrations_per_cm": [1711], "bonded_neighbours_Å": {"O126": "Sn139 2.14, In106 2.17, In113 2.19, In117 2.42", "O132": "Sn139 1.93, In117 2.06", "H137": "Br141 1.51", "Sn139": "O132 1.93, O126 2.14, Br143 2.52, Br140 2.54, Br142 2.61", "Br141": "H137 1.51"}, "bader_charges_e": {"O126": -1.3, "O132": -1.21, "H137": 0.26, "Sn139": 2.06, "Br141": -0.36}, "gap_eV": {"r²SCAN+rVV10": 1.74, "HSE06-D3(BJ)": 2.66}, "dipole_e_Å": -1.27, "other_bonds_since_the_reactants": "In113–Br143 formed, and In110–O132 parted"}, {"state": "the surface after the step", "is": "a minimum", "lengths_Å": {"Sn139–O132": 1.94, "Sn139–O126": 2.18}, "bonded_neighbours_Å": {"O126": "In106 2.18, In113 2.20, In117 2.38, Sn139 2.18", "O132": "Sn139 1.94, In117 2.06", "Sn139": "O132 1.94, O126 2.18, Br142 2.52, Br143 2.54, Br140 2.55"}, "bader_charges_e": {"O126": -1.29, "O132": -1.23, "Sn139": 2.05}, "gap_eV": {"r²SCAN+rVV10": 1.63, "HSE06-D3(BJ)": 2.44}, "band_edges_from_the_vacuum_eV": {"r²SCAN+rVV10": {"highest_filled": -6.92, "lowest_empty": -5.29}, "HSE06-D3(BJ)": {"highest_filled": -7.47, "lowest_empty": -5.02}}, "dipole_e_Å": -1.3, "other_bonds_since_the_reactants": "In113–Br143 formed, and In110–O132 parted"}, {"state": "the leaving gas", "is": "a molecule of HBr", "lengths_Å": {"H137–Br141": 1.42}, "stiff_vibrations_per_cm": [2638], "bonded_neighbours_Å": {"H137": "Br141 1.42", "Br141": "H137 1.42"}, "bader_charges_e": {"H137": 0.13, "Br141": -0.13}, "homo_lumo_gap_eV": {"r²SCAN+rVV10": 6.8, "HSE06-D3(BJ)": 7.31}}]}, "structures": {"about": "Positions in Å of the reacting groups and the atoms that hold them, with the vacuum along +z. The slab is periodic in its plane, so two bonded atoms may be printed a cell apart. The minima and saddles are r²SCAN+rVV10's.", "the path's start": "In103 -0.35 6.07 14.01; In106 3.50 -0.09 14.09; In113 5.24 3.18 14.49; In117 1.86 2.82 14.40; O126 3.68 1.82 14.95; O132 1.79 4.27 16.17; H137 1.67 5.15 15.77; Sn139 0.67 4.34 17.87; Br140 1.50 1.96 18.32; Br141 0.06 6.79 16.80; Br142 -1.73 3.71 17.83; Br143 1.65 5.42 19.85", "saddle 1": "In103 -0.31 6.05 14.10; In106 3.50 -0.12 14.08; In113 5.23 3.19 14.46; In117 1.86 2.80 14.33; O126 3.68 1.81 14.94; O132 2.19 3.69 16.40; H137 1.63 4.50 16.59; Sn139 2.58 2.64 18.02; Br140 3.83 0.54 17.90; Br141 0.49 6.27 16.67; Br142 0.32 2.03 18.84; Br143 3.72 4.18 19.52", "saddle 2": "In103 -0.36 6.05 13.96; In106 3.49 -0.12 14.13; In113 5.31 3.23 14.54; In117 1.78 2.87 14.44; O126 3.80 1.77 15.17; O132 1.92 3.30 16.44; H137 0.38 3.68 18.31; Sn139 3.31 2.22 17.24; Br140 3.54 -0.26 17.78; Br141 -0.98 3.95 17.91; Br142 2.42 2.74 19.58; Br143 5.53 3.39 17.49", "the path's end": "In103 -0.36 6.05 13.95; In106 3.49 -0.13 14.13; In113 5.32 3.24 14.54; In117 1.77 2.87 14.46; O126 3.82 1.76 15.15; O132 1.90 3.19 16.49; H137 0.89 1.31 18.96; Sn139 3.34 2.12 17.21; Br140 3.74 -0.33 17.70; Br141 -0.20 0.47 18.35; Br142 2.44 2.46 19.63; Br143 5.48 3.42 17.52"}, "notes_on_the_results": {"doubts": ["Another proposed path, which might be lower, came to nothing in DFT. It reacted in another way first.", "At saddle 2 none of the step's own bonds is clearly forming or breaking: each is either well beyond a bond's length or little changed by the unstable mode, in which H137 moves most. So it's either a very loose saddle or that of another motion on the way, such as a group's turning. Values that rest on it are this path's, and a better path may lie lower.", "The barrier counts from a well 0.55 eV below the whole adsorbed gas, in which a ligand has passed to the surface (In103–Br141 formed). It isn't that of a direct exchange."]}, "run_times": ["search for the step's paths with the learned potential PET-MAD and D3(BJ) (143 atoms): 7,002 s on 16 vCPUs (AMD EPYC).", "first guesses at the step's saddles with the learned potential PET-MAD and D3(BJ) (143 atoms): 458 s on 16 vCPUs (Intel Xeon).", "searches for saddles and their ends with a learned potential, and not DFT, 3 runs (143 atoms): 35 to 401 s each on one shared H100.", "turning groups about their bonds, with no energies: 3 s on 4 vCPUs (AMD EPYC).", "relaxations with a learned potential, and not DFT, 2 runs (141 to 143 atoms): 34 to 38 s each on one shared H100.", "checks of the proposed structures with the learned potential PET-MAD and D3(BJ), 2 runs (143 atoms): 36 to 356 s each on 8 vCPUs (AMD EPYC, Intel Xeon).", "r²SCAN+rVV10 relaxation in our DFT code, with the learned potential PET-MAD choosing the steps, 9 runs (138 to 143 atoms): 72 to 136 s each on 16 vCPUs (AMD EPYC, Intel Xeon).", "r²SCAN+rVV10 single point in our DFT code, with a search for lower electronic states, 14 runs (138 to 143 atoms): 74 to 226 s each on 16 vCPUs (AMD EPYC, AMD EPYC 9755, Intel Xeon).", "r²SCAN+rVV10 relaxation of a molecule in our DFT code, with the learned potential PET-MAD choosing the steps, 2 runs (2 to 5 atoms): 16 to 22 s each on 8 vCPUs (AMD EPYC, Intel Xeon).", "r²SCAN+rVV10 single point of a molecule in our DFT code, with a search for lower electronic states, 2 runs (2 to 5 atoms): 19 to 35 s each on 8 vCPUs (AMD EPYC, Intel Xeon).", "r²SCAN+rVV10 search for saddles and their ends in our DFT code, with the learned potential PET-MAD choosing the steps, 3 runs (143 atoms): 2,441 to 7,855 s each on 16 vCPUs (AMD EPYC).", "search for the lowest product with the learned potential PET-MAD and D3(BJ) (143 atoms): 769 s on 16 vCPUs (AMD EPYC).", "rev-vdW-DF2 single point in our DFT code, with a search for lower electronic states, 2 runs (138 to 141 atoms): 68 to 245 s each on 16 vCPUs (AMD EPYC, Intel Xeon).", "RPBE single point in our DFT code, with a search for lower electronic states, 2 runs (138 to 141 atoms): 53 to 60 s each on 16 vCPUs (AMD EPYC).", "HSE06-D3(BJ) single point in our DFT code, with a search for lower electronic states (141 atoms): 19 s on one H100.", "ωB97M-V single point in our DFT code, with a search for lower electronic states (141 atoms): 45 s on one H100.", "rev-vdW-DF2 single point of a molecule in our DFT code, with a search for lower electronic states, 2 runs (2 to 5 atoms): 20 to 25 s each on 8 vCPUs (AMD EPYC, Intel Xeon).", "RPBE single point of a molecule in our DFT code, with a search for lower electronic states, 2 runs (2 to 5 atoms): 10 to 15 s each on 8 vCPUs (AMD EPYC, Intel Xeon).", "HSE06-D3(BJ) single point of a molecule in our DFT code, with a search for lower electronic states (5 atoms): 36 s on 16 vCPUs (Intel Xeon).", "ωB97M-V single point of a molecule in our DFT code, with a search for lower electronic states (5 atoms): 47 s on 16 vCPUs (Intel Xeon).", "HSE06-D3(BJ) single point of a molecule in our DFT code, with a search for lower electronic states (2 atoms): 17 s on 8 vCPUs (AMD EPYC 9755).", "ωB97M-V single point of a molecule in our DFT code, with a search for lower electronic states (2 atoms): 41 s on 8 vCPUs (AMD EPYC 9755).", "HSE06-D3(BJ) single point in our DFT code, with a search for lower electronic states (138 atoms): 20 s on one H200.", "ωB97M-V single point in our DFT code, with a search for lower electronic states (138 atoms): 40 s on one H200.", "rev-vdW-DF2 single points on 6 structures in our DFT code, with a search for lower electronic states (143 atoms): 515 s on 16 vCPUs (AMD EPYC).", "RPBE single points on 6 structures in our DFT code, with a search for lower electronic states (143 atoms): 294 s on 16 vCPUs (AMD EPYC).", "HSE06-D3(BJ) single points on 6 structures in our DFT code, with a search for lower electronic states (143 atoms): 109 s on one H100.", "ωB97M-V single points on 6 structures in our DFT code, with a search for lower electronic states (143 atoms): 237 s on one H100.", "r²SCAN+rVV10 force constants by finite differences in our DFT code, 7 runs (138 to 143 atoms): 954 to 2,783 s each on 16 vCPUs (AMD EPYC, Intel Xeon, Intel Xeon 6975P-C).", "r²SCAN+rVV10 force constants by finite differences in our DFT code, 2 runs (2 to 5 atoms): 42 to 185 s each on 8 vCPUs (AMD EPYC, Intel Xeon)."]}